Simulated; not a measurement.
{"formula": "LaBi3Te6", "space_group": "P2_1/m", "property": "point defect", "of": {"defect": "Te vacancy", "site": ["Te", "2e", 0.1217, 0.25, 0.4759]}, "method": {"name": "DD-RSH-CAM supercell at one k-point, with the atoms held where r²SCAN+rVV10 left them after a search in PBEsol, and corrected for its size", "program": "VASP 6.6.1, with our DFT code for the band gap and the permittivities, and pydefect 0.10.1 for the correction", "known_error": "Seven anion vacancies' levels were 0.2 eV from measured ones on average."}, "notes": ["The remaining notes are on the crystal's structure and ground state.", "The ground state's band edges weren't searched for again with spin–orbit coupling, so its gap with that may be too wide. The ground state's two gaps alone don't show whether spin–orbit coupling has inverted the bands.", "Without spin–orbit coupling, the gap in r²SCAN+rVV10 of a compound of Pb, Bi or Po can be far wider than the real one, as it is in PbTe and Bi₂Te₃.", "With spin–orbit coupling a gap in r²SCAN+rVV10 is usually too narrow, unless the bands are inverted, so it needn't be nearer the real one than the gap without."], "caution": "Some of these results are doubtful; see the notes after them.", "structure": {"cell": {"a": 13.141, "b": 4.403, "c": 13.132, "beta": 110.34}, "sites": [["La", "2e", 0.1959, 0.25, 0.0437], ["Bi", "2e", 0.3423, 0.25, 0.4501], ["Bi", "2e", 0.6028, 0.25, 0.1483], ["Bi", "2e", 0.9598, 0.25, 0.6953], ["Te", "2e", 0.1217, 0.25, 0.4759], ["Te", "2e", 0.2342, 0.25, 0.8005], ["Te", "2e", 0.5626, 0.25, 0.3862], ["Te", "2e", 0.6011, 0.25, 0.9201], ["Te", "2e", 0.7577, 0.25, 0.7478], ["Te", "2e", 0.9721, 0.25, 0.1081]], "relaxed_in": "r²SCAN+rVV10", "starting_structure": "a calculated one from the Alexandria database"}, "values": {"host_band_gap_eV": 1.07, "stable_charges": [2, 0], "further_charges_may_be_stable": true, "transition_levels": [{"charges": "+2/0", "above_valence_band_eV": 0.48, "below_conduction_band_eV": 0.59}]}, "ground_state": {"method": "r²SCAN+rVV10", "program": "our DFT code", "energy_above_hull_meV_per_atom": 27, "magnetic_order": "none"}, "notes_on_the_results": {"notes": ["Those differ slightly, which adds to the error of any difference between the runs, and can by itself fail a check.", "Charges from +2 to 0 were calculated, in a supercell of 60 atoms whose images lie 13.1 Å apart. There, at one mean-value k-point, away from Γ, VASP relaxed nine defect structures with PBEsol, and then, with r²SCAN+rVV10, the best at each charge that the defect held. A relaxation stops, often at its first step in the second functional, once it is predicted to gain under 4 meV more in the first or 8 meV in the second, and that gain is counted. One that runs out of steps may have up to 50 meV left. The size correction (after Kumagai and Oba) uses a static permittivity of 25 to 43 by axis. Of three sites it is on the one that is lowest at a charge of +2, by 0.58 and 0.78 eV in PBEsol. Its other charges were started only there, and on another site its levels may differ. Of the six sites that Te has, only three were calculated.", "VASP then ran DD-RSH-CAM on three of the defect's structures and on the perfect cell, with the atoms held. Those are the states that were stable in r²SCAN or might become so, and the hybrid hasn't tested any other charge. The valence-band top is the perfect cell's highest level, moved by r²SCAN's step from its k-point to the true top, and the gap of 1.1 eV is DD-RSH-CAM's by our DFT code. These values leave out spin–orbit coupling, which narrows the ground state's gap by 0.79 eV. DD-RSH-CAM's share of exact exchange falls from 100% at short range to 6% at long range, which is the inverse of the crystal's electronic permittivity, and is half way between at 0.4 Å.", "As the Fermi level rises through the gap, the defect's charge seems to go from +2 to 0. (+2/0) lies 0.48 eV above the valence-band top and 0.59 eV below the conduction-band bottom. It takes more than one electron at once (negative U), and there the charge +1 lies 0.24 eV higher. No negative state was found to be stable in the gap.", "Counting from the valence-band top, the study from r²SCAN+rVV10's energies, in HSE06's gap of 1.1 eV, has (+2/0) at 0.41 eV. That puts (+2/0) 0.71 eV below HSE06's conduction-band bottom.", "At a charge of +2, its 3 nearest Bi (at first 3.03 to 3.06 Å away) move about 0.3 Å outwards. At a charge of 0, its 3 nearest Bi (at first 3.03 to 3.06 Å away) move by up to 0.3 Å outwards and 0.7 Å inwards.", "No run was made at a negative charge, since the search stops where PBEsol shows no level of the defect's own for more electrons, so such a state isn't ruled out. Not every starting structure settled in the search for a distortion that traps an electron at a charge of +2, so a lower state at a charge of +1 may have been missed.", "The study in r²SCAN has these doubts, which the hybrid hasn't tested. With the Fermi level at the conduction-band bottom, Bi on Te's site and a distant vacancy of Bi together cost 2.1 eV less, so there this vacancy may turn into such a pair. A separate search, for the crystal's doping limits, found this defect lower, with a formation energy at the valence-band top of 2.10 eV at a charge of −1 and 2.82 eV at −2, though perhaps on another site. So a stable charge or a level may be missing or wrong here."]}, "run_times": {"this_property": ["Our DFT code, r²SCAN DFPT permittivity and Born charges with their ground state (20 atoms, 36 k-points, 256-point k-mesh for the field's response in a reduced basis): 14 min on 16 vCPUs (AMD EPYC).", "Our DFT code, RPA@r²SCAN dielectric matrix at one q-point with its ground state (20 atoms, 2 k-points, 2,972 empty bands, 100 eV screening cutoff): 4.3 min on 16 vCPUs (AMD EPYC).", "Our DFT code, DD-RSH-CAM single point (20 atoms, 18 k-points): 7.7 min on 32 vCPUs (Intel Xeon).", "Our DFT code, DD-RSH-CAM's screened stand-in single point with band energies (20 atoms, 18 k-points, bands at 5 k-points): 6.1 min on 32 vCPUs (Intel Xeon).", "Our DFT code, r²SCAN single point (20 atoms, 18 k-points): 17 s on 4 vCPUs (AMD EPYC).", "Our DFT code, r²SCAN single point (20 atoms, 56 k-points): 16 s on 16 vCPUs (AMD EPYC).", "Our DFT code, r²SCAN single point with band energies, 4 runs (20 atoms): from 13 s (36 k-points, bands at 4 k-points) to 28 s (18 k-points, bands at 45 k-points) on 16 vCPUs (AMD EPYC), summing to 90 s.", "Our DFT code, HSE06 single point with band energies (20 atoms, 18 k-points, bands at 3 k-points): 6.2 min on 32 vCPUs (AMD EPYC).", "Our DFT code, r²SCAN DFPT Γ-point phonons, permittivity and Born charges with their ground state (20 atoms, 36 k-points, 256-point k-mesh for the field's response in a reduced basis): 54 min on 16 vCPUs (AMD EPYC).", "Our DFT code, r²SCAN DFPT permittivity and Born charges with their ground state (20 atoms, 140 k-points, further k-points of its own for the field's response): 6.6 min on 16 vCPUs (AMD EPYC).", "pydefect, finite-size charge corrections, 10 runs: 2 to 3 s each on 4 vCPUs, summing to 21 s.", "Its runs, timed or not, include those on the perfect crystal, and the semilocal search for the defect's structures."]}}